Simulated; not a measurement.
{"material": "amorphous SiO₂/largely crystalline HfO₂ with an oxide layer of 50% Be and 50% Cs", "family": "dipole layers between amorphous silica and largely crystalline hafnia", "design": {"dopant": "Cs", "codopant": "Be", "share": 50}, "added_cations_1e14_per_cm2": {"Be": 3.63, "Cs": 3.63}, "method": "Learned potentials made this structure. NEP89 quenched the two films, and PET-MAD relaxed them, and then, with every mass set to 25 u, melted the middle of the stack at 5000 K, held it at 3200 K for 4.5 ps, cooled it to 1400 K in 9 ps and then to 100 K, and relaxed it. r²SCAN at 500 eV (PAW, Γ point, dipole correction) then relaxed it for up to 12 steps, towards 0.12 eV/Å. Atoms tagged 0 stayed where the potentials put them, and those tagged 2 moved as one body. The undoped stacks' and crystalline oxides' values were calculated beforehand in the DFT code, with the same PAW files. A threshold shift is the vacuum step of a blank, which is the same stack with a layer of HfO₂, less this stack's.", "check_against_measurements": "This method missed its check: for six elements, differences between mean shifts were 0.32 V off, where 0.25 was allowed and predicting no change gives 0.44. That supports a large change's direction, and not its size. The other quantities are unchecked. No measured shift was compared for Be. No measured shift was compared for Cs.", "limits": "There is no silicon channel, gate metal or fixed charge, and the layer was put at the interface by hand. The potentials have no explicit long-range electrostatics. PET-MAD's energies favour large dipoles more than r²SCAN's do, so it probably exaggerates differences between layers. The slab's free faces can set its gap. The melt's height is fixed by an assumed volume for each oxide, which the added thickness mostly repeats.", "note": "This is one small glass. Its step scatters from glass to glass by 0.6 to 1.2 V, depending on the layer, so only the mean of many is a prediction. A state's shares are as the DFT code divides it among the atoms, and another division would give other shares.", "zero_of_the_shifts": "The blank only adds HfO₂ to HfO₂, which should shift nothing, yet its vacuum step lies 0.26 ± 0.05 V from that of the stack with no layer, for an unknown cause. So the zero of these shifts is unsure by about that much, and those from the blank were mostly more negative than the measured ones.", "threshold_shift_of_all_cells_V": {"mean": -1.373, "standard_error": 0.101, "cells": 124, "mean_from_the_stack_with_no_layer": -1.105}, "r2SCAN": {"vacuum_step_hafnia_less_silica_eV": -1.032, "slab_gap_eV": 3.953, "highest_filled_state_shares": {"Si": 0.0, "O": 0.92, "Hf": 0.04, "Cs": 0.01, "Be": 0.03}, "lowest_empty_state_shares": {"Si": 0.01, "O": 0.44, "Hf": 0.47, "Cs": 0.08, "Be": 0.01}, "threshold_shift_V": -0.885, "largest_force_left_eV_per_angstrom": 0.097, "dopants": {"Be": {"effective_coordination_number": 2.93, "oxygen_bond_angstrom": 1.549, "share_of_its_oxygens_on_Si": 0.11, "share_of_its_oxygens_on_Hf": 0.78}, "Cs": {"effective_coordination_number": 6.4, "oxygen_bond_angstrom": 3.179, "share_of_its_oxygens_on_Si": 0.39, "share_of_its_oxygens_on_Hf": 0.61}}, "Si_O_Si_bridges": 46, "oxygens_on_one_Si": 4, "O_O_bonds": 0}, "structure_from_the_learned_potentials": {"cell_angstrom": [10.5, 10.5, 29.0], "elements": "Si Si O O Si O Si O O O O O Si O O O Si O O O O Si O O Si O O O O O Si O O O O O O Si O O Si O O O Si O O O O O O Si O Si O O O Si O Si Si O Si Si Si Si Si O Si O Si O O O O Hf O Hf O O Hf O O Hf Hf Hf O Hf Hf O Hf O O O O O O O O Hf Hf O O O Hf Hf O Hf O O O O O Hf O O Hf Hf O O O Hf O O O O O Hf O O O Hf Hf O O O O Hf Hf Hf O O O O O Cs Cs Cs O Be O Be Be Be O Cs O O", "tags": "11101100101010010100111100111001100011101110011100100000011110100000011022212222111112112111122221212221221222112112221111211121112221221121212111111111111111", "positions_angstrom": [[10.03, 7.055, 11.524], [9.4, 4.022, 11.409], [9.696, 7.49, 10.004], [8.092, 8.083, 7.763], [0.123, 2.418, 9.049], [8.991, 7.98, 12.433], [3.524, 4.917, 7.789], [3.116, 3.634, 6.844], [2.781, 1.151, 10.348], [4.098, 6.416, 5.297], [5.114, 1.649, 9.267], [0.769, 2.7, 5.868], [1.392, 0.439, 10.774], [2.774, 8.664, 6.267], [2.64, 6.227, 7.43], [7.655, 1.538, 9.761], [5.498, 5.743, 5.929], [10.377, 3.492, 10.238], [1.29, 6.825, 5.341], [4.812, 10.078, 5.861], [7.69, 9.5, 10.601], [3.954, 5.478, 10.538], [9.778, 5.512, 11.892], [4.613, 9.931, 10.859], [6.309, 0.128, 6.055], [5.06, 5.32, 7.436], [3.287, 8.115, 12.78], [3.604, 4.868, 11.953], [3.278, 4.609, 9.337], [6.863, 2.955, 7.498], [2.055, 2.389, 6.824], [6.373, 0.745, 12.083], [1.769, 9.347, 10.794], [10.346, 6.828, 7.682], [1.585, 2.335, 8.382], [8.13, 5.674, 8.776], [0.974, 1.008, 12.247], [7.662, 0.564, 11.079], [3.312, 7.011, 10.427], [6.619, 6.899, 5.873], [10.052, 1.481, 12.959], [0.153, 0.915, 9.768], [7.286, 6.859, 10.929], [3.594, 10.123, 8.296], [2.75, 7.057, 6.036], [7.841, 4.199, 10.918], [5.553, 5.298, 10.121], [6.31, 8.631, 12.595], [6.418, 1.572, 5.296], [9.166, 7.465, 5.441], [8.913, 0.735, 12.055], [3.431, 10.082, 6.69], [10.021, 4.987, 5.931], [7.791, 7.989, 6.156], [2.642, 0.963, 6.326], [6.151, 4.342, 5.322], [6.517, 0.387, 7.64], [2.447, 7.972, 11.44], [1.049, 7.262, 11.942], [4.066, 0.443, 9.659], [5.325, 9.984, 12.368], [9.66, 3.036, 7.851], [7.149, 5.462, 10.128], [9.029, 7.041, 8.602], [10.364, 6.546, 6.071], [6.956, 3.012, 5.865], [6.589, 1.735, 8.526], [8.534, 3.008, 5.469], [9.867, 3.431, 6.276], [9.636, 3.076, 12.702], [7.561, 8.255, 11.636], [7.341, 9.453, 5.603], [5.977, 7.435, 23.698], [8.37, 9.184, 21.691], [3.17, 0.434, 23.646], [4.342, 7.76, 14.53], [5.648, 2.185, 21.887], [9.786, 0.431, 22.176], [5.977, 0.435, 23.698], [3.12, 9.186, 21.689], [2.993, 5.761, 19.555], [7.042, 0.441, 19.954], [2.788, 7.015, 15.426], [2.881, 2.255, 19.476], [0.275, 3.986, 18.064], [7.121, 9.184, 23.276], [1.718, 7.559, 19.193], [8.102, 2.298, 19.573], [4.535, 7.435, 22.171], [6.73, 5.722, 17.921], [3.04, 9.134, 19.61], [4.191, 5.772, 18.004], [4.637, 10.044, 13.809], [5.648, 5.684, 21.886], [3.119, 2.186, 21.689], [0.728, 0.431, 23.702], [3.119, 5.688, 21.689], [4.272, 9.297, 18.078], [8.418, 3.936, 23.65], [8.17, 5.672, 19.47], [1.873, 5.682, 23.276], [5.977, 3.936, 23.7], [0.398, 9.183, 21.888], [10.036, 9.163, 18.205], [7.122, 5.684, 23.277], [1.873, 2.182, 23.276], [5.518, 3.979, 16.118], [7.122, 2.184, 23.277], [0.727, 3.933, 23.704], [3.168, 3.934, 23.644], [9.589, 7.47, 20.026], [5.614, 7.763, 16.079], [8.369, 2.186, 21.692], [5.619, 7.482, 18.024], [9.45, 5.495, 17.979], [3.169, 7.435, 23.647], [9.785, 7.432, 22.177], [4.536, 3.936, 22.172], [7.069, 7.497, 19.626], [6.977, 3.98, 19.688], [4.212, 3.955, 19.952], [5.539, 3.965, 18.103], [0.397, 5.683, 21.89], [4.263, 7.448, 20.031], [1.31, 4.843, 16.636], [1.777, 0.234, 19.541], [0.397, 2.183, 21.891], [5.607, 0.457, 18.543], [9.524, 3.882, 20.034], [1.461, 2.129, 17.964], [0.729, 7.432, 23.701], [1.874, 9.181, 23.275], [9.785, 3.932, 22.177], [9.437, 2.211, 17.969], [8.418, 7.435, 23.651], [8.418, 0.433, 23.649], [4.259, 0.463, 20.086], [8.178, 9.169, 19.539], [4.537, 0.436, 22.173], [0.154, 0.619, 18.433], [5.648, 9.185, 21.886], [9.542, 0.533, 20.04], [8.369, 5.687, 21.691], [6.708, 2.11, 18.01], [3.19, 4.534, 14.72], [2.724, 1.764, 15.129], [8.001, 5.492, 15.17], [7.217, 1.058, 15.178], [1.734, 4.174, 19.463], [0.191, 7.92, 19.04], [10.08, 1.096, 14.478], [3.771, 5.137, 13.394], [4.676, 4.799, 15.205], [2.337, 5.499, 15.683], [6.874, 9.398, 17.96], [0.462, 8.74, 14.697], [4.224, 2.1, 18.056], [5.02, 5.908, 14.056]]}, "structure_after_r2SCAN": {"cell_angstrom": [10.5, 10.5, 29.0], "elements": "Si Si O O Si O Si O O O O O Si O O O Si O O O O Si O O Si O O O O O Si O O O O O O Si O O Si O O O Si O O O O O O Si O Si O O O Si O Si Si O Si Si Si Si Si O Si O Si O O O O Hf O Hf O O Hf O O Hf Hf Hf O Hf Hf O Hf O O O O O O O O Hf Hf O O O Hf Hf O Hf O O O O O Hf O O Hf Hf O O O Hf O O O O O Hf O O O Hf Hf O O O O Hf Hf Hf O O O O O Cs Cs Cs O Be O Be Be Be O Cs O O", "tags": "11101100101010010100111100111001100011101110011100100000011110100000011022212222111112112111122221212221221222112112221111211121112221221121212111111111111111", "positions_angstrom": [[10.062, 7.151, 11.52], [9.435, 4.125, 11.401], [9.702, 7.522, 9.989], [8.092, 8.083, 7.763], [0.126, 2.483, 9.051], [8.99, 8.067, 12.402], [3.524, 4.917, 7.789], [3.116, 3.634, 6.844], [2.803, 1.222, 10.334], [4.098, 6.416, 5.297], [5.1, 1.729, 9.205], [0.769, 2.7, 5.868], [1.401, 0.516, 10.737], [2.774, 8.664, 6.267], [2.64, 6.227, 7.43], [7.72, 1.608, 9.7], [5.498, 5.743, 5.929], [10.39, 3.599, 10.206], [1.29, 6.825, 5.341], [4.812, 10.078, 5.861], [7.773, 9.606, 10.554], [3.954, 5.584, 10.484], [9.834, 5.605, 11.893], [4.71, 10.039, 10.732], [6.309, 0.128, 6.055], [5.06, 5.32, 7.436], [3.372, 8.364, 12.562], [3.646, 5.058, 11.942], [3.288, 4.629, 9.342], [6.863, 2.955, 7.498], [2.055, 2.389, 6.824], [6.446, 0.953, 11.944], [1.74, 9.428, 10.636], [10.346, 6.828, 7.682], [1.585, 2.335, 8.382], [8.13, 5.674, 8.776], [1.022, 1.08, 12.223], [7.771, 0.666, 11.032], [3.27, 7.089, 10.304], [6.619, 6.899, 5.873], [10.122, 1.571, 12.955], [0.129, 0.999, 9.786], [7.257, 6.975, 10.891], [3.594, 10.123, 8.296], [2.75, 7.057, 6.036], [7.855, 4.31, 10.974], [5.556, 5.387, 10.089], [6.337, 8.858, 12.529], [6.418, 1.572, 5.296], [9.166, 7.465, 5.441], [8.97, 0.805, 12.078], [3.431, 10.082, 6.69], [10.021, 4.987, 5.931], [7.791, 7.989, 6.156], [2.642, 0.963, 6.326], [6.151, 4.342, 5.322], [6.517, 0.387, 7.64], [2.447, 8.092, 11.318], [1.078, 7.402, 11.924], [4.064, 0.521, 9.596], [5.39, 10.226, 12.214], [9.66, 3.036, 7.851], [7.147, 5.538, 10.136], [9.029, 7.041, 8.602], [10.364, 6.546, 6.071], [6.956, 3.012, 5.865], [6.589, 1.735, 8.526], [8.534, 3.008, 5.469], [9.867, 3.431, 6.276], [9.687, 3.152, 12.668], [7.577, 8.372, 11.588], [7.341, 9.453, 5.603], [6.099, 8.394, 23.324], [8.492, 10.143, 21.316], [3.292, 1.393, 23.271], [4.478, 8.33, 14.312], [5.77, 3.144, 21.513], [9.908, 1.39, 21.802], [6.099, 1.394, 23.324], [3.242, 10.145, 21.314], [3.104, 6.702, 19.192], [7.162, 1.353, 19.621], [2.943, 7.683, 15.28], [2.986, 3.179, 19.094], [0.347, 4.899, 17.729], [7.243, 10.143, 22.901], [1.84, 8.489, 18.808], [8.241, 3.211, 19.218], [4.657, 8.394, 21.797], [6.856, 6.63, 17.647], [3.156, 10.076, 19.229], [4.323, 6.655, 17.663], [4.631, 10.401, 13.602], [5.77, 6.643, 21.512], [3.241, 3.145, 21.315], [0.85, 1.39, 23.327], [3.241, 6.647, 21.315], [4.403, 10.222, 17.702], [8.54, 4.895, 23.276], [8.304, 6.62, 19.134], [1.995, 6.641, 22.902], [6.099, 4.895, 23.326], [0.52, 10.142, 21.514], [10.165, 10.072, 17.838], [7.244, 6.643, 22.902], [1.995, 3.141, 22.902], [5.787, 4.742, 15.882], [7.244, 3.143, 22.902], [0.849, 4.892, 23.33], [3.29, 4.894, 23.27], [9.722, 8.419, 19.674], [5.815, 8.5, 15.778], [8.491, 3.145, 21.318], [5.75, 8.388, 17.726], [9.59, 6.497, 17.652], [3.291, 8.394, 23.273], [9.907, 8.391, 21.802], [4.658, 4.895, 21.798], [7.202, 8.455, 19.285], [7.118, 4.896, 19.389], [4.327, 4.884, 19.607], [5.684, 4.872, 17.854], [0.519, 6.642, 21.515], [4.388, 8.392, 19.648], [1.266, 5.703, 16.228], [1.886, 1.145, 19.087], [0.519, 3.142, 21.517], [5.742, 1.376, 18.211], [9.655, 4.823, 19.661], [1.565, 3.074, 17.596], [0.851, 8.391, 23.327], [1.996, 10.14, 22.901], [9.907, 4.891, 21.803], [9.536, 3.159, 17.574], [8.54, 8.394, 23.277], [8.54, 1.392, 23.275], [4.362, 1.388, 19.718], [8.322, 10.115, 19.161], [4.659, 1.395, 21.799], [0.26, 1.546, 17.977], [5.77, 10.144, 21.511], [9.685, 1.492, 19.628], [8.491, 6.646, 21.317], [6.839, 3.021, 17.711], [3.339, 5.141, 14.655], [2.791, 2.348, 14.695], [8.051, 6.332, 14.972], [7.25, 2.034, 14.857], [1.86, 5.123, 19.064], [0.313, 8.842, 18.669], [10.184, 1.277, 14.496], [3.876, 5.646, 13.279], [4.833, 5.46, 15.024], [2.475, 6.194, 15.455], [7.015, 10.337, 17.591], [0.35, 8.865, 14.984], [4.345, 3.015, 17.713], [5.134, 6.461, 13.822]]}, "run_times": ["melt and quench of 2 cells with the learned potential PET-MAD, 64 runs (158 atoms): 2,095 to 4,221 s each on 4 vCPUs (AMD EPYC, Intel Xeon).", "r²SCAN relaxation, 125 runs (158 atoms): 93 to 1,151 s each on 16 vCPUs (AMD EPYC, Intel Xeon).", "HSE06 single point, 4 runs (158 atoms): 336 to 896 s each on 16 vCPUs (AMD EPYC, Intel Xeon)."]}